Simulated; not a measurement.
{"material": "AlN with Mg on 25% of the cation sites and Ta on 12.5% of the cation sites, as a (0001) film at +3% biaxial strain", "wanted": "its permittivity, stiffness and piezoelectric constants", "series": ["AlN with 2n Mg on cation sites and n Ta on cation sites, in a cell of 48 formula units, as a film at +3% strain: the number n changes", "AlN with 12 Mg on cation sites and 6 Ta on cation sites, in a cell of 48 formula units, as a film: the strain changes"], "method": "Plane-wave PAW DFT in our DFT code, at 0 K, in a neutral periodic cell of 48 formula units, Al30Mg12Ta6N48, with a smooth cutoff centred at 570 eV (510 in HSE06). Structures were searched with the learned potential PET-MAD, and relaxed on the forces of r²SCAN+rVV10. The cations are in one fixed quasi-random arrangement. The film is a bulk cell with no surfaces, whose plane is held at this strain from the same composition's stress-free wurtzite phase (positive is tensile). Its height is free. Values in r²SCAN, PBEsol and LDA are each relaxed again in that functional, on its own lattice. Gaps are between the last filled and the first empty level on four k-points that include Γ, after a search for lower electronic states, and HSE06's are on the r²SCAN+rVV10 structures. Optical permittivities and Born charges are by perturbation theory, on k-points that our DFT code refines. The ions' harmonic response, the stiffness and the Berry phases are by finite differences on the k-point (¼, ¼, ¼).", "definitions": "Permittivities are relative and at fixed strain, stiffnesses are at fixed field, and piezoelectric constants are the proper ones. All are those of one domain, with no part from moving walls, hopping defects or a change of phase. Axis 3 is c, from a cation to the anion that it bonds along c, and the tensors are averaged about it. d33f = e33/C33 and e31f = e31 − e33·C13/C33 are a clamped film's, kt² = e33²/(e33² + ε₀·ε33·C33), and the sound speed is the longitudinal one at open circuit. Stiffnesses are the slopes of the stress in the strained state, and C13 is that of σ3. The effective polar frequency is that at which one vibration with all the Born charges' strength would give the ions' part of the permittivity. The shifts are means along axis 3, for a field or a strain along it, and linearity is tested only there. Coordinations are Hoppe's effective ones.", "known_errors": ["Mean errors of r²SCAN+rVV10 against measurements at room temperature, with marks that were set beforehand: undoped wurtzites' stiffness, 5% on 15 values (mark 10%); undoped wurtzites' piezoelectric constants, 17% on 6 values (mark 20%); undoped wurtzites' static permittivity, 8% on 5 values (mark 15%); AlScN's stiffness, 5% on 14 values (mark 10%) and 8% on 6 changes with doping (mark 50%); AlScN's piezoelectric constants e, 10% on 11 values (mark 20%) and 22% on 2 changes with doping (mark 50%); AlScN's piezoelectric constants d, 13% on 7 values (mark 30%); d33 in wurtzite alloys other than AlScN, 57% on 4 values (mark 30%), which misses; their gain in d33, 37% on 6 changes with doping (mark 50%); AlN alloys' coupling, 36% on 7 values (mark 30%) and 65% on 2 changes with doping (mark 50%), which misses; AlN alloys' sound speed, 6% on 5 values (mark 7%) and 20% on 3 changes with doping (mark 50%); AlN alloys' static permittivity, 19% on 8 values (mark 20%); wurtzites' optical permittivity, 12% on 11 values (mark 10%) and 37% on 5 changes with doping (mark 50%), which misses.", "For AlN and its alloys alone, the sizes were off by these amounts: static permittivity −35 to +15% (9 values); constants e −13 to +24% (14 values); constants d −22 to +28% (9 values); coupling −4 to +94% (7 values); stiffness −16 to +14% (19 values); optical permittivity −6 to −3% (3 values).", "Most alloys' measured values are films' or resonators', and laboratories differ by up to about half, so that error may not all be the method's. Strained films, GaN's piezoelectric constants and hosts other than AlN, GaN and ZnO weren't checked against measurements.", "Against denser k-meshes, in three alloys, the semilocal permittivities, stiffnesses and e33 moved by 0.2% at most, and the shears' e by under 2%.", "In 8 polar cells VASP, along our DFT code's patterns of shifts, differed on average by 12.6% in the ions' part of ε33, 1.2% in e33 and 0.3% in C33.", "In 12 nitride alloys, the standard deviation between two or three quasi-random arrangements was 0 to 8% in e33, 1 to 12% in d33f and 0 to 5% in ε33."], "doubts": ["Some of these results are doubtful; see the notes after them."], "phases": {"wurtzite": {"static_permittivity_33": {"r²SCAN+rVV10": 13.29, "r²SCAN": 13.05, "PBEsol": 14.97, "LDA": 15.23}, "static_permittivity_11": {"r²SCAN+rVV10": 9.39, "r²SCAN": 9.47, "PBEsol": 9.97, "LDA": 9.7}, "optical_permittivity_33": {"r²SCAN+rVV10": 5.21, "r²SCAN": 5.17, "PBEsol": 5.8, "LDA": 5.74}, "optical_permittivity_11": {"r²SCAN+rVV10": 4.82, "r²SCAN": 4.79, "PBEsol": 5.28, "LDA": 5.21}, "e33_C_per_m2": {"r²SCAN+rVV10": 3.35, "r²SCAN": 3.17, "PBEsol": 3.73, "LDA": 4.1}, "e31_C_per_m2": {"r²SCAN+rVV10": -0.45, "r²SCAN": -0.39, "PBEsol": -0.52, "LDA": -0.6}, "e15_C_per_m2": {"r²SCAN+rVV10": -0.07, "r²SCAN": -0.05, "PBEsol": -0.09, "LDA": -0.11}, "d33f_pm_per_V": {"r²SCAN+rVV10": 25.54, "r²SCAN": 22.75, "PBEsol": 37.02, "LDA": 45.58}, "e31f_C_per_m2": {"r²SCAN+rVV10": -3.39, "r²SCAN": -2.91, "PBEsol": -4.82, "LDA": -6.41}, "thickness_coupling_kt2_percent": {"r²SCAN+rVV10": 42.1, "r²SCAN": 38.4, "PBEsol": 51.0, "LDA": 58.1}, "C33_GPa": {"r²SCAN+rVV10": 131, "r²SCAN": 139, "PBEsol": 101, "LDA": 90}, "C11_GPa": {"r²SCAN+rVV10": 275, "r²SCAN": 272, "PBEsol": 260, "LDA": 277}, "C12_GPa": {"r²SCAN+rVV10": 107, "r²SCAN": 101, "PBEsol": 108, "LDA": 120}, "C13_GPa": {"r²SCAN+rVV10": 115, "r²SCAN": 111, "PBEsol": 116, "LDA": 127}, "C44_GPa": {"r²SCAN+rVV10": 112, "r²SCAN": 111, "PBEsol": 105, "LDA": 111}, "sound_speed_along_c_km_per_s": {"r²SCAN+rVV10": 7.29, "r²SCAN": 7.3, "PBEsol": 6.94, "LDA": 6.98}, "gap_eV": {"r²SCAN+rVV10": 2.05, "r²SCAN": 2.08, "PBEsol": 1.77, "LDA": 1.72, "HSE06": 2.87}, "lattice_constants_A": {"r²SCAN+rVV10": [3.314, 4.868], "r²SCAN": [3.318, 4.891], "PBEsol": [3.323, 4.842], "LDA": [3.297, 4.776]}, "what_explains_them_in_r²SCAN+rVV10": {"c_over_a": 1.469, "mean_u": 0.4025, "least_and_most_buckling_of_a_column_A": [0.28, 0.6], "volume_per_cation_site_A3": 23.15, "density_g_per_cm3": 4.272, "by_element": {"Al": {"coordination": 3.8, "bond_A": 1.917, "bader_charge_e": 2.49, "born_charge_11_33_e": [2.65, 2.82], "shift_against_N_pm_per_MV_per_cm": 0.32, "shift_against_N_pm_per_percent_of_strain": 1.55}, "Ta": {"coordination": 4.0, "bond_A": 1.964, "bader_charge_e": 2.52, "born_charge_11_33_e": [3.74, 4.74], "shift_against_N_pm_per_MV_per_cm": 0.42, "shift_against_N_pm_per_percent_of_strain": 2.26}, "Mg": {"coordination": 3.9, "bond_A": 2.07, "bader_charge_e": 1.7, "born_charge_11_33_e": [1.82, 2.06], "shift_against_N_pm_per_MV_per_cm": 0.36, "shift_against_N_pm_per_percent_of_strain": 1.89}, "N": {"coordination": 3.8, "bond_A": 1.953, "bader_charge_e": -2.3, "born_charge_11_33_e": [-2.58, -2.87]}}, "mean_stress_in_the_plane_GPa": 8.1, "effective_polar_frequency_11_33_per_cm": [577, 477], "ions'_part_of_the_permittivity_33": {"linear": 8.08, "between fields of ±1 MV/cm": 8.07}, "with_the_ions_clamped": {"e33_C_per_m2": -0.25, "C33_GPa": 354}, "ions'_part_of_e33_C_per_m2": {"linear": 3.6, "between strains of ±0.5%": 3.61}}}}, "changes": {"from": "AlN with Mg on 25% of the cation sites and Ta on 12.5% of the cation sites, as a (0001) film at 0% biaxial strain", "the wurtzite phase's static permittivity along c": {"r²SCAN+rVV10": 2.09, "r²SCAN": 1.87, "PBEsol": 2.85, "LDA": 3.26, "methods_agree_on_the_sign": "yes"}, "the wurtzite phase's e33, in C/m²": {"r²SCAN+rVV10": 1.3, "r²SCAN": 1.21, "PBEsol": 1.58, "LDA": 1.79, "methods_agree_on_the_sign": "yes"}, "the wurtzite phase's d33 with its plane clamped, in pm/V": {"r²SCAN+rVV10": 16.72, "r²SCAN": 14.41, "PBEsol": 26.74, "LDA": 34.86, "methods_agree_on_the_sign": "yes"}, "the wurtzite phase's thickness coupling kt², in %": {"r²SCAN+rVV10": 26.7, "r²SCAN": 24.2, "PBEsol": 33.9, "LDA": 39.1, "methods_agree_on_the_sign": "yes"}, "the wurtzite phase's C33, in GPa": {"r²SCAN+rVV10": -102, "r²SCAN": -95, "PBEsol": -109, "LDA": -126, "methods_agree_on_the_sign": "yes"}}, "r²SCAN+rVV10_structure_of_the_wurtzite_phase": {"cell_A": [[9.942, 0.0, 0.0], [0.0, 11.48, 0.0], [0.0, 0.0, 9.736]], "fractional_positions": {"Al": "0.9971 0.0017 0.9928; 0.1687 0.2506 0.9949; 0.9910 0.0014 0.5056; 0.1633 0.2566 0.5019; 0.9934 0.1680 0.7583; 0.1571 0.4196 0.7552; 0.9944 0.6647 0.2481; 0.1681 0.9243 0.2457; 0.9944 0.4882 0.4991; 0.9837 0.6582 0.7560; 0.1620 0.9278 0.7622; 0.3381 0.1677 0.2641; 0.5066 0.4086 0.2565; 0.5078 0.2503 0.4934; 0.3378 0.4880 0.9992; 0.5087 0.7529 0.9914; 0.5061 0.9287 0.2622; 0.5067 0.9170 0.7547; 0.8251 0.2504 0.9939; 0.6635 0.1610 0.2543; 0.6690 0.0011 0.5029; 0.8277 0.2523 0.5058; 0.6733 0.1622 0.7560; 0.8324 0.4161 0.7549; 0.6624 0.4945 0.9949; 0.8277 0.9192 0.2541; 0.6763 0.4931 0.5069; 0.8301 0.7545 0.5047; 0.6743 0.6620 0.7628; 0.8335 0.9195 0.7569", "Ta": "0.9992 0.1640 0.2399; 0.1595 0.7540 0.4876; 0.3330 0.1650 0.7373; 0.3323 0.6666 0.2361; 0.3320 0.6678 0.7616; 0.6742 0.6643 0.2376", "Mg": "0.1604 0.4173 0.2486; 0.9977 0.5000 0.0017; 0.1519 0.7588 0.9976; 0.3373 0.9995 0.0015; 0.5050 0.2525 0.0002; 0.3380 0.0014 0.4856; 0.5082 0.4167 0.7482; 0.3326 0.4877 0.4947; 0.5122 0.7517 0.5000; 0.6696 0.0008 0.9971; 0.8358 0.4158 0.2461; 0.8407 0.7555 0.9890", "N": "0.9979 0.9959 0.1988; 0.1723 0.2359 0.1931; 0.9981 0.1646 0.4430; 0.1527 0.4106 0.4588; 0.0007 0.0057 0.6973; 0.1561 0.2511 0.6992; 0.0000 0.1712 0.9559; 0.1785 0.4090 0.9490; 0.9981 0.5136 0.2107; 0.1616 0.7552 0.2197; 0.9933 0.6689 0.4542; 0.1465 0.9173 0.4436; 0.9963 0.4986 0.6983; 0.1675 0.7592 0.6923; 0.0021 0.6646 0.9369; 0.1569 0.9285 0.9505; 0.3348 0.0021 0.2235; 0.5003 0.2457 0.2180; 0.3295 0.1833 0.4605; 0.5176 0.4128 0.4519; 0.3331 0.9945 0.7053; 0.5068 0.2362 0.6921; 0.3246 0.1726 0.9318; 0.4995 0.4255 0.9569; 0.3462 0.5014 0.2030; 0.5018 0.7563 0.1999; 0.3290 0.6712 0.4372; 0.5158 0.9198 0.4512; 0.3184 0.5098 0.7090; 0.5034 0.7413 0.7127; 0.3398 0.6631 0.9640; 0.5012 0.9047 0.9432; 0.6685 0.9998 0.2113; 0.8296 0.2366 0.1942; 0.6727 0.1653 0.4510; 0.8323 0.4103 0.4588; 0.6697 0.9981 0.6990; 0.8359 0.2478 0.6993; 0.6748 0.1707 0.9427; 0.8202 0.4097 0.9489; 0.6573 0.5012 0.1959; 0.8387 0.7556 0.2089; 0.6826 0.6578 0.4371; 0.8352 0.9171 0.4510; 0.6822 0.5087 0.6986; 0.8288 0.7522 0.6987; 0.6610 0.6607 0.9599; 0.8455 0.9255 0.9436"}}, "notes_on_the_results": {"doubts": ["The methods disagree widely on the wurtzite phase's d33 with its plane clamped, in pm/V: from 22.75 to 45.58."]}, "run_times": ["one phase's search with PET-MAD, and its r²SCAN+rVV10 relaxations in our DFT code, 2 runs (96 atoms): 169 to 267 s each on 8 vCPUs (AMD EPYC).", "one phase's r²SCAN+rVV10 relaxations in our DFT code as a clamped film, with starts and steps from PET-MAD (96 atoms): 244 s on 8 vCPUs (Intel Xeon).", "r²SCAN+rVV10 relaxations and responses to fields and strains, for 1 phase, in our DFT code (96 atoms): 3,047 s on 16 vCPUs (Intel Xeon).", "the phases relaxed again in r²SCAN, in our DFT code, with steps from PET-MAD (96 atoms): 168 s on 8 vCPUs (Intel Xeon).", "r²SCAN relaxations and responses to fields and strains, for 1 phase, in our DFT code (96 atoms): 505 s on 16 vCPUs (Intel Xeon).", "the phases relaxed again in PBEsol, in our DFT code, with steps from PET-MAD (96 atoms): 79 s on 8 vCPUs (Intel Xeon).", "PBEsol relaxations and responses to fields and strains, for 1 phase, in our DFT code (96 atoms): 495 s on 16 vCPUs (Intel Xeon).", "the phases relaxed again in LDA, in our DFT code, with steps from PET-MAD (96 atoms): 87 s on 8 vCPUs (AMD EPYC).", "LDA relaxations and responses to fields and strains, for 1 phase, in our DFT code (96 atoms): 384 s on 16 vCPUs (Intel Xeon).", "HSE06 single points in our DFT code, with a search for lower electronic states (96 atoms): 195 s on 16 vCPUs (Intel Xeon)."]}